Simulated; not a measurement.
{"formula": "PdIrF6", "space_group": "R-3", "property": "band gap", "method": {"name": "HSE06, without phonons or spin–orbit coupling", "program": "dft", "known_error": "In our one test on a magnet of a 4d or 5d metal HSE06's gap was about 2 eV wider than the measured one, and in 44 magnetic insulators of 3d metals it missed by 0.7 eV on average."}, "notes": ["Whether the gap is direct is judged in the zone of the magnetic cell, which is twice as large as the crystal's primitive cell and folds its bands.", "HSE06 with spin–orbit coupling isn't set up here for magnets.", "Spin–orbit coupling, which is left out, may change this gap.", "The remaining notes are on the crystal's structure and ground state.", "The ground state's two gaps alone don't show whether spin–orbit coupling has inverted the bands.", "The magnetic orders were compared without spin–orbit coupling, which is strong on Ir, and can change which is lowest.", "r²SCAN can choose the wrong magnetic order, or give one to a crystal that really has none."], "caution": "The crystal's structure or ground state is in some doubt; see the notes after the results.", "structure": {"cell": {"a": 5.049, "c": 14.316}, "sites": [["Pd", "3a", 0, 0, 0], ["Ir", "3b", 0, 0, 0.5], ["F", "18f", -0.0168, 0.3441, 0.9128]], "relaxed_in": "r²SCAN", "starting_structure": "a calculated one from the Open Quantum Materials Database"}, "values": {"band_gap_eV": 1.96, "gap_type": "indirect", "least_direct_gap_eV": 2.04, "band_gap_with_spin_orbit_eV": null}, "ground_state": {"method": "r²SCAN", "program": "dft", "energy_above_hull_meV_per_atom": 0, "band_gap_eV": 0.36, "band_gap_with_spin_orbit_eV": 0.26, "magnetic_order": "antiferromagnetic"}, "notes_on_the_results": {"notes": ["The remaining notes are on the crystal's structure and ground state.", "In its magnetic order, a distortion strains the crystal by up to 0.7% and shifts atoms by up to 0.02 Å, which is averaged out in the structure that is given."]}, "run_times": {"this_property": ["HSE06 single point with band energies (16 atoms, 32 k-points, bands at 4 k-points, spin-polarised): 48 s on 16 vCPUs (AMD EPYC)."]}}